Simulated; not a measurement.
{"formula": "TaNbWMo3", "space_group": "P2_1/m", "property": "electric field gradients and quadrupole couplings", "method": {"name": "r²SCAN", "program": "dft", "known_error": "In our tests on 74 crystals, 83 quadrupole couplings of various elements lay typically 10% from the measured ones, and within 25% four times in five, though small ones can be far off."}, "notes": ["The gradients are for atoms at rest. Vzz is the tensor's principal value of largest size. A coupling is the size of eQVzz/h, for the isotope's tabulated quadrupole moment Q (Stone, IAEA, INDC(NDS)-0833, 2021). A site's number counts its element's sites in the structure's order.", "Spin–orbit coupling is left out, which can move the gradients at and beside Ta and W. In our tests it moved some heavy elements' by next to nothing, and Bi's in Bi₂Se₃ by over half.", "We haven't compared a gradient at W with measurement, so the known error doesn't cover it."], "caution": "Some of these results are doubtful; see the notes after them.", "values": {"sites": {"Ta": {"Vzz_1e21_V_per_m2": 5.14, "asymmetry": 0.06, "isotope": "181Ta", "quadrupole_coupling_size_MHz": 394, "highest_NQR_line_MHz": 84.4}, "Nb": {"Vzz_1e21_V_per_m2": 1.27, "asymmetry": 0.68, "Vzz_axis": "at 54° to its shortest bond (to Mo)", "isotope": "93Nb", "quadrupole_coupling_size_MHz": 9.86, "highest_NQR_line_MHz": 1.58}, "W": {"Vzz_1e21_V_per_m2": -1.61, "asymmetry": 0.0}, "Mo1": {"Vzz_1e21_V_per_m2": -1.61, "asymmetry": 0.04, "isotope": "95Mo", "quadrupole_coupling_size_MHz": 0.854, "highest_NQR_line_MHz": 0.256}, "Mo2": {"Vzz_1e21_V_per_m2": -1.99, "asymmetry": 0.46, "isotope": "95Mo", "quadrupole_coupling_size_MHz": 1.06, "highest_NQR_line_MHz": 0.305}, "Mo3": {"Vzz_1e21_V_per_m2": -2.17, "asymmetry": 0.56, "isotope": "95Mo", "quadrupole_coupling_size_MHz": 1.16, "highest_NQR_line_MHz": 0.329}}}, "structure": {"cell": {"a": 7.167, "b": 3.192, "c": 9.053, "beta": 108.48}, "sites": [["Ta", "2e", 0.164, 0.25, 0.2881], ["Nb", "2e", 0.4929, 0.25, 0.6264], ["W", "2e", 0.5006, 0.25, 0.1216], ["Mo", "2e", 0.1691, 0.25, 0.7953], ["Mo", "2e", 0.8337, 0.25, 0.962], ["Mo", "2e", 0.8398, 0.25, 0.4566]], "relaxed_in": "r²SCAN", "starting_structure": "a calculated one from the Alexandria database"}, "ground_state": {"method": "r²SCAN", "program": "dft", "energy_above_hull_meV_per_atom": 47, "magnetic_order": "none"}, "notes_on_the_results": {"notes": ["At Nb, a coarser mesh of k-points changes the gradient by 12%.", "By Löwdin's projections, Nb's d orbitals hold 4.39 electrons, and dxy + dx²−y² − (dxz + dyz)/2 − dz² is +0.01, with z along the axis of Vzz. These counts move charge from anions to cations, so they compare only between sites with like neighbours, and to about 0.03 electron. A positive imbalance makes Vzz more positive, but uneven p orbitals, which aren't counted, often outweigh it.", "At Ta, W, Mo1, Mo2 and Mo3, a coarser mesh of k-points may change the gradient by up to a quarter, or by 0.04 × 10²¹ V/m² where it is small."]}, "run_times": {"this_property": ["r²SCAN single point with electric field gradients, 2 runs (12 atoms): 15 s (440 k-points) and 21 s (968 k-points) on 16 vCPUs (AMD EPYC).", "r²SCAN single point (12 atoms, 480 k-points): 24 s on 16 vCPUs (AMD EPYC).", "Together these used 16 vCPU-minutes."]}}